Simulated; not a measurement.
{"formula": "NiAuAl4", "space_group": "P4/mmm", "property": "Mössbauer parameters", "of": {"nucleus": "197Au"}, "method": {"name": "r²SCAN", "program": "dft", "known_error": "Those of linear gold(I) were 11 to 38% too small, and those of square-planar gold(III) up to 1.9 mm/s off, most of all where the measured one is near zero."}, "notes": ["Spin–orbit coupling is left out, which can move the gradients at and beside Au. In our tests it moved some heavy elements' by next to nothing, and Bi's in Bi₂Se₃ by over half.", "The line was fitted to shifts from −1.47 to +2.45 mm/s, so one outside that range may be further off."], "values": {"sites": {"Au": {"isomer_shift_mm_per_s": null, "quadrupole_splitting_mm_per_s": -1.76, "Vzz_1e21_V_per_m2": -16.6, "asymmetry": 0, "Vzz_axis": "along c"}}}, "structure": {"cell": {"a": 4.043, "c": 6.066}, "sites": [["Ni", "1a", 0, 0, 0], ["Au", "1d", 0.5, 0.5, 0.5], ["Al", "4i", 0, 0.5, 0.2233]], "relaxed_in": "r²SCAN", "starting_structure": "a calculated one from the Alexandria database"}, "ground_state": {"method": "r²SCAN", "program": "dft", "energy_above_hull_meV_per_atom": 34, "magnetic_order": "none"}, "notes_on_the_results": {"notes": ["The parameters are for atoms at rest. Velocities are for the γ ray of 77.3 keV. The splitting has the sign of eQVzz, for the ground level's tabulated quadrupole moment Q of +547 mb (Stone, IAEA, INDC(NDS)-0833, 2021).", "At Au the isomer shift comes out as +5.99 mm/s.", "By Löwdin's projections in the DFT code, Au's d orbitals hold 9.52 electrons, and dxy + dx²−y² − (dxz + dyz)/2 − dz² is +0.04, with z along the axis of Vzz. These counts move charge from anions to cations, so they compare only between sites with like neighbours, and to about 0.03 electron. A positive imbalance makes Vzz more positive, but uneven p orbitals, which aren't counted, often outweigh it.", "The isomer shift is against a source in Pt, from the density at the nucleus by a straight line that is fitted to the measured shifts of 12 sites. It misses those by nearly a fifth of their range, so the shift isn't given as a value."]}, "run_times": {"this_property": ["r²SCAN single point with electric field gradients (6 atoms, 3,920 k-points): 18 s on 4 vCPUs (Intel Xeon).", "r²SCAN single point with electric field gradients on a coarser k-mesh as a check (6 atoms, 1,792 k-points): 12 s on 4 vCPUs (Intel Xeon).", "r²SCAN single point (6 atoms, 864 k-points): 9 s on 4 vCPUs (AMD EPYC).", "Together these used 2.6 vCPU-minutes."]}}